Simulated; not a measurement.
{"formula": "HgCdS2", "space_group": "Pna2_1", "property": "doping limits", "method": {"name": "r²SCAN+rVV10 supercells of the charged native defects, at one k-point, corrected for their size, and set against HSE06's band edges", "program": "VASP 6.6.1, with our DFT code for the band edges and the permittivity, and pydefect 0.10.1 for the correction", "known_error": "Where two crystals' limits differed by 0.75 eV or more, the one with the lower value had reached the higher measured carrier density in 26 of 26 p-type pairs, mostly against three oxides, and 36 of 47 n-type ones, and in wide gaps the limits can be too hopeful by 0.7 eV or more."}, "notes": ["The limits are from vacancies of Hg, Cd and S; interstitial Hg, Cd and S; the antisites S on Hg, S on Cd, Hg on S and Cd on S. Net charges are in brackets, with any spin. With its electrons paired, each is taken at its usual charges, or, if it has none, at growing charges of both signs, up to one that is too great for it, and beyond 4 only as far as its ions' full charges lead. Unpaired electrons are tried where one of those states has a level for them. A listed state needn't be the defect's stable one anywhere in the gap, and at a high charge may include carriers that the host traps beside it. The supercell has 48 atoms, and its images lie 9.9 Å apart. There, at one mean-value k-point, away from Γ, VASP relaxed 61 defect structures with PBEsol, and then, with r²SCAN+rVV10, each defect's best at each charge that it held. A relaxation stops, often at its first step in the second functional, once it is predicted to gain under 4 meV more in the first or 8 meV in the second, and that gain is counted. One that runs out of steps may have up to 50 meV left. The size correction (after Kumagai and Oba) uses a static permittivity of 12.5 to 13.8 by axis.", "A limit is the Fermi level at which the first of these native defects costs nothing, and says nothing of whether a dopant dissolves or is shallow.", "The remaining notes are on the crystal's structure and ground state.", "Without spin–orbit coupling, a narrow gap in r²SCAN+rVV10 of a compound of Sb, Te, Hg or Tl can be too wide as well as too narrow."], "caution": "Some of these results are doubtful; see the notes after them.", "values": {"host_band_gap_eV": 1.32, "p_type_limit_above_valence_band_eV": null, "n_type_limit_below_conduction_band_eV": -0.56, "growth_for_these_limits": "the best for each doping"}, "structure": {"cell": {"a": 7.2, "b": 8.304, "c": 6.777}, "sites": [["Hg", "4a", 0.0834, 0.1245, 0], ["Cd", "4a", 0.0838, 0.6245, 0.0002], ["S", "4a", 0.0821, 0.6237, 0.6261], ["S", "4a", 0.0844, 0.1269, 0.6224]], "relaxed_in": "r²SCAN+rVV10", "starting_structure": "a calculated one from the Alexandria database"}, "ground_state": {"method": "r²SCAN+rVV10", "program": "our DFT code", "energy_above_hull_meV_per_atom": 25, "magnetic_order": "none"}, "notes_on_the_results": {"notes": ["Aligned by the mean electrostatic potential, HSE06's valence-band top lies 0.35 eV below r²SCAN+rVV10's, and its conduction-band bottom 0.29 eV above r²SCAN+rVV10's, whose gap is 0.69 eV with the supercell's settings. These values leave out spin–orbit coupling, which narrows the ground state's gap by 0.03 eV. The chemical potentials are bounded by the crystal's competing phases, calculated in our DFT code with r²SCAN+rVV10 at 0 K. Any lower form of its own formula is ignored. These energies put the crystal 25 meV per atom above its competing phases of other formulas, which is within the functional's error, so it is taken as level with them, which narrows the chemical potentials' range or fixes them.", "p-type limit: not settled, since the whole cell rearranged around one form of Cd on S (4+), which might pin first. The structures that did settle put it at 0.17 eV or more, counted from the valence-band top into the gap. With the Fermi level at that value, interstitial Hg (2+) costs nothing. This is with chemical potentials, counted from the elements at 0 K, of −0.48 eV for Hg, −1.57 eV for Cd and 0.00 eV for S, in equilibrium with elemental S, solid CdS from the Materials Project and solid HgS from the Materials Project.", "In that growth, with the Fermi level at the valence-band top, the formation energies, in the order in which the donors would pin it, are −0.35 eV for interstitial Hg (2+), 0.01 eV for interstitial Cd (2+), 0.36 eV for the S vacancy (2+), 0.42 eV for Hg on S (2+), 1.06 eV for Cd on S (4+), 0.68 eV for S on Cd (2+), 1.08 eV for S on Cd (3+, spin 1/2), 0.90 eV for S on Hg (2+), 2.00 eV for Cd on S (2+), 1.04 eV for S on Cd (+, spin 1/2) and 1.16 eV for S on Hg (+, spin 1/2). Where a defect costs more at a greater charge, by these energies it never takes that charge with the Fermi level in the gap. Interstitial Hg (2+) has 2 S at 2.34 Å, and one Hg atom has moved 1.6 Å away from it.", "n-type limit: −0.56 eV, counted from the conduction-band bottom into the gap, and so inside the band. Only with the Fermi level there would the Cd vacancy (2−) cost nothing. This is with chemical potentials, counted from the elements at 0 K, of 0.00 eV for Hg, −1.09 eV for Cd and −0.48 eV for S, in equilibrium with elemental Hg, solid CdS from the Materials Project and solid HgS from the Materials Project.", "In that growth, with the Fermi level at the conduction-band bottom, the formation energies, in the order in which the acceptors would pin it, are 1.11 eV for the Cd vacancy (2−), 1.18 eV for the Hg vacancy (2−), 1.94 eV for the S vacancy (2−), 2.85 eV for interstitial S (2−), 5.83 eV for Hg on S (4−), 3.03 eV for Hg on S (2−), 1.76 eV for the S vacancy (−, spin 1/2), 1.85 eV for the Cd vacancy (−, spin 1/2), 7.64 eV for Cd on S (4−), 3.95 eV for Cd on S (2−), 2.29 eV for the Hg vacancy (−, spin 1/2), 2.58 eV for Hg on S (−, spin 1/2), 2.73 eV for interstitial S (−, spin 1/2) and 3.50 eV for Cd on S (−, spin 1/2). Where a defect costs more at a greater charge, by these energies it never takes that charge with the Fermi level in the gap. For a lower form of Cd on S (4−) there is only a rough estimate from PBEsol, by which it would pin the Fermi level later. Around the Cd vacancy (2−), its 4 nearest S (at first 2.53 Å away) move about 0.25 Å inwards.", "S on Hg (4+), S on Hg (3+), S on Cd (4+), Hg on S (4+) and Hg on S (3+) are left out, since each doesn't hold that charge here, and takes electrons from the valence band or from distant atoms. Hg on S (3−) and Cd on S (3−) are left out, since each doesn't hold that charge here, and gives electrons to the conduction band or to distant atoms. Whether a defect holds a charge was tested only in PBEsol or r²SCAN, so a state that is left out might be held with the Fermi level between r²SCAN's band edge and HSE06's. The n-type limit lies beyond r²SCAN's own band edge, so such a state could pin the Fermi level sooner. A hole or an electron in a wide orbital that is made of a band's own states is taken to move with that band's edge from r²SCAN to HSE06. The formation energies above include that change, which is 0.35 eV for S on Cd (3+, spin 1/2), 0.35 eV for the Hg vacancy (−, spin 1/2) and 0.57 eV for Cd on S (4−)."]}, "run_times": {"this_property": ["Our DFT code, r²SCAN single point, 2 runs (16 atoms): 27 s (36 k-points) and 38 s (96 k-points) on 4 vCPUs (AMD EPYC).", "Our DFT code, r²SCAN single point with band energies (16 atoms, 72 k-points, bands at 93 k-points): 34 s on 16 vCPUs (AMD EPYC).", "Our DFT code, r²SCAN single point with band energies (16 atoms, 72 k-points, bands at 4 k-points): 43 s on 4 vCPUs (AMD EPYC).", "Our DFT code, HSE06 single point (16 atoms, 54 k-points): 2.0 min on 32 vCPUs (AMD EPYC).", "Our DFT code, r²SCAN single point with band energies (16 atoms, 54 k-points, bands at 4 k-points): 18 s on 4 vCPUs (AMD EPYC).", "Our DFT code, r²SCAN DFPT Γ-point phonons, permittivity and Born charges with their ground state (16 atoms, 96 k-points, further k-points of its own for the field's response): 5.4 min on 16 vCPUs (AMD EPYC).", "pydefect, finite-size charge corrections, 86 runs: 2 to 3 s each on 4 vCPUs (AMD EPYC), summing to 3.5 min.", "Its runs, timed or not, include those on the perfect crystal, and any on an element, but not those behind its hull of competing phases."]}}